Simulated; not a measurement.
{"formula": "TeSeO4", "space_group": "Cc", "property": "band gap", "method": {"name": "HSE06, without phonons or spin–orbit coupling, but for the values that name the coupling", "program": "dft"}, "notes": ["HSE06's band edges were sought on its k-mesh, at points where the ground state's bands lie at or near their edges, and where its own levels pointed to a narrower gap. So a place that symmetry doesn't fix is usually taken from those bands, and is only rough.", "The change that spin–orbit coupling makes to the gap is from HSE06 made self-consistent with it.", "Coordinates of k are in the reciprocal axes of the conventional cell."], "structure": {"cell": {"a": 8.078, "b": 12.558, "c": 4.461, "beta": 123.4}, "sites": [["Te", "4a", 0, 0.1107, 0], ["Se", "4a", 0.0015, 0.3777, 0.2584], ["O", "4a", 0.1882, 0.3902, 0.1808], ["O", "4a", 0.3147, 0.1068, 0.3124], ["O", "4a", 0.4979, 0.4528, 0.885], ["O", "4a", 0.4988, 0.2544, 0.8238]], "relaxed_in": "r²SCAN", "starting_structure": "a measured one from the Crystallography Open Database"}, "values": {"band_gap_eV": 4.19, "gap_type": "indirect", "valence_top_at": "near k = (0.17, 0.5, −0.5)", "conduction_bottom_at": "near k = (0.13, 0.51, 0.37)", "least_direct_gap_eV": 4.31, "least_direct_gap_at": "near k = (0.06, 0.63, 0.39)", "band_gap_with_spin_orbit_eV": 4.04, "least_direct_gap_with_spin_orbit_eV": 4.18}, "ground_state": {"method": "r²SCAN", "program": "dft", "energy_above_hull_meV_per_atom": 0, "band_gap_eV": 3.41, "band_gap_with_spin_orbit_eV": 3.28, "magnetic_order": "none"}, "notes_on_the_results": {"notes": ["At their nearest, the two edges' k-points lie 0.24 Å⁻¹ apart.", "The remaining notes are on the crystal's structure and ground state.", "The crystal's structure is within 0.1 Å of space group Ima2.", "The crystal's relaxation began in space group P1 with 12 atoms in the primitive cell, and ended within 0.03 Å of the higher symmetry of space group Cc."], "on_the_method": {"known_error": "In our tests on crystals other than halides to which it gave 4 to 6 eV, HSE06 missed 14 measured band gaps by 0.4 eV on average, nearly always too narrow, and 28 edges of absorption by as much, either way."}}, "run_times": {"this_property": ["HSE06 single point with band energies, 2 runs (12 atoms): 54 s (24 k-points, bands at 5 k-points) and 1.9 min (45 k-points, bands at 6 k-points) on 16 vCPUs (Intel Xeon).", "HSE06+SOC single point with band energies (12 atoms, 24 k-points, bands at 5 k-points): 6.4 min on 16 vCPUs (Intel Xeon).", "Together these used 2.5 vCPU-hours."]}}